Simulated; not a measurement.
{"formula": "LaTa4O12", "space_group": "Im-3m", "property": "relaxed structure and formation energy", "method": {"name": "r²SCAN", "program": "dft", "known_error": "On oxides and halides in our tests, it missed measured formation enthalpies by 0.07 eV per atom and volumes by 1% on average. Its competing phases and elements may have used one too. Put on one zero, their energies agreed within 0.13 meV per atom in nine of ten, but about one magnetic run in fifty ended in another state."}, "notes": ["A learned potential took the relaxation's first steps, and DFT finished it. No distortion of lower symmetry was looked for, except any that an order of spins or orbitals brings, so the crystal may be unstable against one.", "The values with spin–orbit coupling rest on a further run, with no atom moved and the spins started along c. All the others leave it out.", "The hull is built from a list of measured and predicted phases of these elements, in the same method. Most of those were relaxed by a learned potential and then loosely by DFT, which in a few left the potential's cell as it was.", "In our tests the cohesive energies of 22 transition metals missed by 0.4 eV per atom on average, and a compound carries its elements' errors in proportion.", "The formation energy is relative to double hcp La, bcc Ta and O₂ molecules.", "Our list of phases has no other structure of this formula, so none was compared.", "Without a U, r²SCAN can turn an insulating oxide or halide with moments into a metal.", "r²SCAN can give a metal moments that are too large, or that the real one lacks, and can choose the wrong order."], "caution": "Some of these results are doubtful; see the notes after them.", "values": {"formation_energy_eV_per_atom": -3.074, "energy_above_hull_meV_per_atom": 104, "cohesive_energy_eV_per_atom": 7.18, "band_gap_eV": 0.0, "states_at_fermi_level_per_eV_per_atom": 0.2, "unenhanced_sommerfeld_coefficient_mJ_per_K2_per_mol_of_atoms": 0.46, "density_g_per_cm3": 7.16, "volume_Å3_per_atom": 14.4, "magnetic_order": "ferromagnetic", "kind_of_order_is_decided_in_this_method": false, "net_moment_μB_per_formula_unit": 0.99, "formation_energy_with_spin_orbit_eV_per_atom": -3.07, "band_gap_with_spin_orbit_eV": 0.0, "states_at_fermi_level_with_spin_orbit_per_eV_per_atom": 0.2, "dimensions_of_bonding": 3, "is_polar": false, "nearest_neighbours_Å": {"Ta–O": 1.97, "La–O": 2.68}, "neighbours": {"La": "12 O at 2.68 Å [LaO₁₂ cuboctahedron]", "Ta": "6 O at 1.97 Å [TaO₆ octahedron, angles 85 to 95°]", "O": "2 Ta at 1.97 Å (174° apart) and 1 La at 2.68 Å"}, "shortest_distances_of_other_pairs_Å": {"La–Ta": 3.41, "Ta–Ta": 3.94}, "lowest_mixture_of_other_formulas": [{"formula": "LaTa3O9", "space_group": "P2_1/m", "share_of_atoms": 0.574, "formation_energy_eV_per_atom": -3.315, "structure_is_by_analogy": true}, {"formula": "LaTa7O19", "space_group": "P-6c2", "share_of_atoms": 0.397, "formation_energy_eV_per_atom": -3.213, "structure_is_from": "the Materials Project"}, {"formula": "O2", "space_group": "C2/m", "share_of_atoms": 0.029, "formation_energy_eV_per_atom": -0.028, "structure_is_from": "the Materials Project"}], "energy_above_that_mixture_meV_per_atom": 104}, "structure": {"cell": {"a": 7.881}, "sites": [["La", "2a", 0, 0, 0], ["Ta", "8c", 0.25, 0.25, 0.25], ["O", "24h", 0, 0.2403, 0.2403]], "relaxed_in": "r²SCAN", "before_relaxation": {"source": "a calculated one from the Alexandria database", "space_group": "Im-3m", "cell": {"a": 7.943}, "sites": [["La", "2a", 0, 0, 0], ["Ta", "8c", 0.25, 0.25, 0.25], ["O", "24h", 0, 0.2404, 0.2404]]}}, "notes_on_the_results": {"notes": ["The states at the Fermi level are averaged over about 0.1 eV. Its bands overlap so little that this average may be what gives it most of them, so they and the Sommerfeld coefficient are only rough.", "The magnetic order is undecided, since the lowest states are too close to rank with confidence.", "It has no gap, as the valence and conduction bands overlap, by at least 0.05 eV.", "With spin–orbit coupling it has no gap, as the valence and conduction bands, of both spins together, overlap by at least 0.05 eV. Without it there is none, as they overlap by at least 0.05 eV. The two overlaps come from different k-points, so a change in them needn't all be the coupling's."]}, "run_times": {"relaxation_and_ground_state": ["The learned potential PET-MAD, first guess at the structure, which DFT may not use (17 atoms): 18 s on 4 vCPUs (AMD EPYC).", "r²SCAN single point, 9 runs: from 11 s (17 atoms, 5×5×5 k-mesh, light settings) to 75 s (34 atoms, 54 k-points, spin-polarised, light settings) on 4 vCPUs, summing to 4.8 min.", "r²SCAN relaxation (17 atoms, 6×6×6 k-mesh, spin-polarised, 3 steps): 22 s on 4 vCPUs (Intel Xeon 6975P-C).", "r²SCAN single point with band energies, 5 runs (17 atoms, 10×10×10 k-mesh, spin-polarised): from 25 s (bands at 12 k-points) to 46 s (bands at 133 k-points) on 4 vCPUs, summing to 3.0 min.", "r²SCAN single point with density of states (17 atoms, 5×5×5 k-mesh, 10×10×10 k-mesh for the density of states, spin-polarised): 24 s on 4 vCPUs (AMD EPYC 9R45).", "r²SCAN+SOC single point with density of states (17 atoms, 5×5×5 k-mesh, 10×10×10 k-mesh for the density of states): 91 s on 16 vCPUs (AMD EPYC).", "r²SCAN+SOC single point with band energies (17 atoms, 5×5×5 k-mesh, bands at 12 k-points): 97 s on 4 vCPUs (AMD EPYC 9R05).", "Together these used 66 vCPU-minutes."]}}